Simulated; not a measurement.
{"formula": "MgRhPuO6", "space_group": "P-31c", "property": "magnetic ground state among collinear orders", "method": {"name": "r²SCAN+U (U = 1 eV on Pu)", "program": "dft", "known_error": "Our tests don't give its error for the magnetic order of a compound of Np or Pu, and it can choose the wrong order, or give one to a crystal that really has none."}, "notes": ["The moments are spins alone, and a site's is that within a sphere whose radius is about 0.4 of its atom's shortest bond.", "The values with spin–orbit coupling rest on a further run, with no atom moved and the spins started along c. All the others leave it out. A small change in an actinide's spin doesn't show that the coupling matters little.", "The moments on plutonium are the spins alone, without the orbital moment, which opposes the spin and is usually as large or larger. The real moments on plutonium, and their order, may be quite different, or they may vanish."], "caution": "Some of these results are doubtful; see the notes after them.", "values": {"magnetic_order": "antiferromagnetic", "kind_of_order_is_decided_in_this_method": false, "net_moment_μB_per_formula_unit": 0.0, "site_moments_μB": {"Rh": [0.11, -0.11], "Pu": [1.5, -1.5], "O": [0.1, -0.1]}, "with_spin_orbit": {"sizes_of_spin_moments_μB": {"Pu": 1.29}}, "without_it_on_the_same_k_points": {"sizes_of_spin_moments_μB": {"Pu": 1.5}}, "list_of_orders": [{"order": "the ground state's order (spins opposed in none of the Pu–Pu pairs at 5.10 Å and all at 5.49 Å)", "energy_meV_per_magnetic_atom": -0.3}, {"order": "spins opposed in none of the Pu–Pu pairs at 5.10 Å and half at 5.49 Å", "energy_meV_per_magnetic_atom": -0.1}, {"order": "parallel spins", "energy_meV_per_magnetic_atom": 0}, {"order": "spins opposed in 2/3 of the Pu–Pu pairs at 5.10 Å and 2/3 at 5.49 Å", "energy_meV_per_magnetic_atom": 1.8}]}, "structure": {"cell": {"a": 5.102, "c": 9.277}, "sites": [["Mg", "2b", 0, 0, 0], ["Rh", "2c", "1/3", "2/3", 0.25], ["Pu", "2d", "2/3", "1/3", 0.25], ["O", "12i", 0.0038, 0.3403, 0.1303]], "relaxed_in": "r²SCAN+U (U = 1 eV on Pu)", "starting_structure": "a calculated one from the Alexandria database"}, "ground_state": {"method": "r²SCAN+U", "program": "dft", "energy_above_hull_meV_per_atom": 137}, "notes_on_the_results": {"notes": ["By their coarse meshes of k-points, the list's energies can be several meV off.", "The magnetic order is undecided, since the lowest states are too close to rank with confidence. One of them has a net moment of 1.0 μB per formula unit, and the values are for another. Spins are parallel out to 5.10 Å, and opposed in all of the Pu–Pu pairs at 5.49 Å and in all at 7.50 Å. The spins form alternating (001) layers, 4.6 Å apart.", "This is the lowest state found from seven collinear starts. The list's distances and energies, per Pu, are from rougher runs with fewer k-points, on the structure relaxed from parallel spins. With the full k-points, and relaxed only where that promised a gain, this state lies 0.3 meV per Pu below parallel spins. Relaxing this order promised next to no gain, so its structure is the one to which the parallel start relaxed. In the rougher runs, an opposed order at +1.9 meV per Pu has a gap in r²SCAN+U that is 0.19 eV wider than parallel spins'. The list leaves out further states, from +1.8 up.", "The electrons with a U may settle in several states, and this is the lowest that a search found in this cell."]}}